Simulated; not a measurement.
{"subject": "A step of wet etching: the Si–O bond of SiF₃–OHf(OH)₃, attacked in water by H₃O⁺ (hydrolysis), with 3 further water molecules", "context": "The cluster is a free molecule that stands for one site of a silicate of Hf, with no lattice to hold it. A metal starts with at most four neighbours here, fewer than it has in many solids, and so may react far more easily than its film. Its levels include its uptake of water, which is taken to be fast, so they aren't like for like with a nonmetal's. It can take up only the case's own few waters, which it shares with any second metal, so it may still have too few. The etchant is met in acid baths. Clusters and etchants are crossed systematically, so this needn't be a workable etch, and one step's rate isn't a film's etch rate.", "cluster_smiles": "[OH][Hf]([OH])([OH])[O:2][Si:1](F)(F)F", "etchant_smiles": "[OH3+:3]", "numbered_atoms": "1 is the centre, 2 leaves it, and 3 or an atom like it attacks. Protons on N, O, S and halogens are free to move, so the names are of the starting forms.", "total_charge": 1, "method": {"search": "A learned potential (OrbMol-v2), with a correction for the solvent that we fitted to DFT, searched at random for the complexes, intermediates and saddles, with protons passing directly or by way of the other molecules. It kept only paths on which the named etchant breaks the named bond, though a water may bind the centre too, and which leave the cluster's other bonds whole. So an attack by another of the molecules, on another bond or on a capping group may be faster. It also left out structures with a further bridge to a metal, which can be much lower. Most of that search ran on a quicker network that we taught to copy the potential, which then refined the lowest. A second search tried more of the waters on each metal, and other ways of sharing them and their protons, at the minima and saddles of the likelier paths, and a third did so again at those that then seemed to decide the barrier. DFT converged those that seemed clearly lower, and ωB97M-V chose among them. B3LYP-D4 binds each of a metal's ligands about 10 kJ/mol more weakly than ωB97M-V. That, and its liking for H₃O⁺, were then allowed for in choosing those forms, the paths and the side wells. All structures are closed shells, so no path by way of radicals, or of the solid's own electrons and holes, was searched.", "structures_and_vibrations": "B3LYP-D4 in PySCF, in a C-PCM continuum of water with SMD's radii (but at least 2 Å for metals), then converged the lowest candidates, followed each saddle downhill to both its ends by relaxations in short steps, and gave the vibrations, by differences of its forces. Its basis is def2-SVP on H to F, and def2-TZVP on heavier atoms without the main groups' f functions, with diffuse functions on N, chalcogens and halogens. Every structure, vibration and energy here is from DFT or beyond. ", "energies": "Final energies are single points by PySCF, in the def2-TZVPD basis with density fitting, in SMD's continuum of water at 25 °C, with SMD18's radii for Br and I and at least 2 Å for each metal. Elements past Kr have def2's scalar-relativistic core potentials, and there is no other relativity, no spin–orbit coupling and no counterpoise correction. The second continuum is C-PCM, with 1.2 times the van der Waals radii (1.32 Å for H, and at least 2.4 Å for metals) and no surface tensions. The values in a vacuum are on the same structures. There most ions with two or more negative charges don't bind their last electrons, which only the basis holds in. CCSD(T) is a composite estimate of its basis limit in a vacuum, with ωB97M-V's solvation energy added: Hartree–Fock in quadruple zeta, MP2's correlation extrapolated from triple and quadruple zeta (both by PySCF), and Psi4's DLPNO-CCSD(T) less its local MP2 in triple zeta, with its normal cut-offs, but for a tight one on pairs and looser ones on triples. The bases are jun-cc-pV(n+d)Z for H, B to F and Al to Cl, cc-pwCVnZ for the d block, and aug-cc-pwCVnZ less its highest diffuse shell for the heavier p block, with core potentials from Cu on. The d block's outer cores and the heavier p block's d shells are correlated, and other cores are frozen. On 14 small reactions of ours, the local approximation was 0.014 eV (0.6% of their mean size) from canonical CCSD(T) on average, and at most 0.04 eV (3%), and bound every complex a little too weakly.", "charges_and_bond_orders": "Charges, Wiberg's bond orders (both in intrinsic atomic orbitals) and frontier levels are ωB97M-V's in SMD. Atoms are numbered by their lines in that point's own structure, and angles are in degrees.", "free_energies": "A free energy adds to each method's energy the zero-point and thermal terms of a rigid rotor and harmonic oscillator, with Grimme's free-rotor entropy for soft modes, at 1 mol/L. Each state is the lowest arrangement that was found for it, with no symmetry number or entropy of conformers, so values are for one bond. Changes of conformer and of hydrogen bonds, the moves of protons away from an intermediate's centre or within the reactants' and products' complexes, and a metal's uptake of water are all taken to be fast.", "barriers_and_rates": "The barrier is the largest rise in free energy along the path, from the separate reactants, their complex, or any intermediate that is reached before that rise's top. B3LYP-D4, with estimated thermal terms, judges which minima off the path are so reached. But where such a minimum seemed deep enough to raise the barrier, and its way in lay within about 30 kJ/mol of that top, ωB97M-V at 25 °C settles it for all methods. Every method's barrier is along the path that is lowest by ωB97M-V, which needn't be its own lowest. Rates are Eyring's, with no tunnelling or recrossing. The continuum is that of pure water at 25 °C at every temperature, which is a rough stand-in for a hot or concentrated bath, and its own entropy is counted in the energy. Bringing molecules together costs a gas's entropy here, so a barrier from the separate reactants probably grows too fast with temperature, by roughly 15 kJ/mol in 100 K, and these rates give no reliable activation energy."}, "known_errors": "These calculations missed their check against measurements, in every method. On 31 measured rates of molecules in water, ωB97M-V's barriers are 13 kJ/mol (17%) off on average, which is over a hundredfold in rate. It orders 49 of 53 clearly different pairs of molecules' rates rightly, but its differences are about as far off as the measured ones are large. Against 19 etch rates of Si, Ge and their compounds, each taken as one site's barrier, it's 27 kJ/mol (30%) off, and orders only 16 of 21 clear pairs rightly, so it doesn't predict selectivities. Its 22 activation energies are 30 kJ/mol (51%) too low on average. No molecule tested an oxidation, fluoride's attack on Si, or any bond of Si or Ge but Si–O, and nothing tested HfO₂, ZrO₂, a low-k film or any III–V compound but AlN. For Si–O bonds, ωB97M-V's barriers are 13 kJ/mol (19%) too high on average for four methylsiloxanes with H₃O⁺ and OH⁻, but 30 (30%) too low against six etch rates of silica. Water's own path also runs in such a bath, so a barrier above water's doesn't mean that this etchant slows the step. In our own tests, three new searches in place of the one, with an earlier and less thorough way of following them up, moved 102 barriers by 4 kJ/mol (6%) on average, 13 of them by over 10, and by at most 26. Converging and vibrating the structures again in a triple-zeta basis on every atom moved 21 smaller cases' barriers by 1.2 kJ/mol (1.4%) on average, and by at most 4. The forces leave out the grid's response. Adding it, on a finer grid, moved 34 structures' free energies by 0.3 kJ/mol on average (0.4% of a typical barrier), and by at most 3.", "separate_reactants": {"about": "The zero of every level is the cluster alone at 1 mol/L, and the etchant together with its waters at 1 mol/L, each in the continuum. Its metal has taken up no more water there, so the other levels include any that it then binds.", "cluster": {"centre": "Si6", "centre's_charge": 2.12, "centre's_neighbours": [{"atoms": "Si6–O5", "group": "O(Hf), which leaves", "length_ang": 1.564, "bond_order": 0.89, "charge": -0.98, "hydrogen_bonds_accepted": 0}, {"atoms": "Si6–F7", "group": "F", "length_ang": 1.594, "bond_order": 0.64, "charge": -0.58, "hydrogen_bonds_accepted": 0, "angle_from_the_leaving_atom": 113}, {"atoms": "Si6–F8", "group": "F", "length_ang": 1.594, "bond_order": 0.64, "charge": -0.58, "hydrogen_bonds_accepted": 0, "angle_from_the_leaving_atom": 113}, {"atoms": "Si6–F9", "group": "F", "length_ang": 1.594, "bond_order": 0.64, "charge": -0.58, "hydrogen_bonds_accepted": 0, "angle_from_the_leaving_atom": 113}], "highest_filled_eV": -11.536, "lowest_empty_eV": 0.482, "imaginary_modes_counted_as_real_per_cm": ["28i"]}, "etchant_with_its_waters": {"molecules": "H₃O⁺ + 3 H₂O", "highest_filled_eV": -12.24, "imaginary_modes_counted_as_real_per_cm": ["30i"]}}, "mechanism": "associative: the centre takes a new group, and the bond breaks afterwards", "lowest_path_found": [{"point": "the reactants' complex", "molecules": "HfSiH₈O₆F₃⁺ + 2 H₂O", "free_energy_at_25_C_kJ_per_mol": {"ωB97M-V": -56.4, "PBE0-D3(BJ)": -38.1, "r²SCAN-D4": -47.5, "LC-ωPBE-D3(BJ)": -48.2, "ωB97M-V in C-PCM": -72.0}, "energy_without_thermal_terms_by_ωB97M-V_kJ_per_mol": -142.2, "centre": "Si6", "centre's_charge": 2.11, "centre's_neighbours": [{"atoms": "Si6–O5", "group": "O(Hf), which leaves", "length_ang": 1.561, "bond_order": 0.91, "charge": -0.97, "hydrogen_bonds_accepted": 0}, {"atoms": "Si6–F7", "group": "F", "length_ang": 1.599, "bond_order": 0.63, "charge": -0.57, "hydrogen_bonds_accepted": 0, "angle_from_the_leaving_atom": 114}, {"atoms": "Si6–F8", "group": "F", "length_ang": 1.594, "bond_order": 0.65, "charge": -0.57, "hydrogen_bonds_accepted": 0, "angle_from_the_leaving_atom": 113}, {"atoms": "Si6–F9", "group": "F", "length_ang": 1.595, "bond_order": 0.64, "charge": -0.58, "hydrogen_bonds_accepted": 0, "angle_from_the_leaving_atom": 114}]}, {"point": "saddle 1", "what": "Between the two ends of its descents, Si6–O10 forms and H17 moves from O10 to O4.", "unstable_mode_per_cm": "642i", "that_mode_mostly_changes": ["O4–H17", "O10–H17"], "free_energy_at_25_C_kJ_per_mol": {"ωB97M-V": -35.8, "PBE0-D3(BJ)": -19.6, "r²SCAN-D4": -34.7, "LC-ωPBE-D3(BJ)": -34.5, "ωB97M-V in C-PCM": -44.2}, "energy_without_thermal_terms_by_ωB97M-V_kJ_per_mol": -113.3, "centre": "Si6", "centre's_charge": 2.02, "centre's_neighbours": [{"atoms": "Si6–O5", "group": "O(Hf), which leaves", "length_ang": 1.622, "bond_order": 0.76, "charge": -0.94, "hydrogen_bonds_accepted": 0}, {"atoms": "Si6–F7", "group": "F", "length_ang": 1.679, "bond_order": 0.54, "charge": -0.64, "hydrogen_bonds_accepted": 0, "angle_from_the_leaving_atom": 95}, {"atoms": "Si6–F8", "group": "F", "length_ang": 1.632, "bond_order": 0.59, "charge": -0.6, "hydrogen_bonds_accepted": 0, "angle_from_the_leaving_atom": 122}, {"atoms": "Si6–F9", "group": "F", "length_ang": 1.634, "bond_order": 0.59, "charge": -0.6, "hydrogen_bonds_accepted": 0, "angle_from_the_leaving_atom": 122}, {"atoms": "Si6–O10", "group": "OH₂", "length_ang": 1.881, "bond_order": 0.42, "charge": -0.75, "hydrogen_bonds_accepted": 1, "angle_from_the_leaving_atom": 89}], "other_changing_bonds": [{"atoms": "O4–H17", "length_ang": 1.241, "bond_order": 0.38}, {"atoms": "O10–H17", "length_ang": 1.176, "bond_order": 0.45}]}, {"point": "intermediate 1", "what": "an adduct", "molecules": "HfSiH₁₀O₇F₃⁺ + H₂O", "free_energy_at_25_C_kJ_per_mol": {"ωB97M-V": -49.3, "PBE0-D3(BJ)": -28.2, "r²SCAN-D4": -41.4, "LC-ωPBE-D3(BJ)": -45.7, "ωB97M-V in C-PCM": -53.1}, "energy_without_thermal_terms_by_ωB97M-V_kJ_per_mol": -134.4, "centre": "Si6", "centre's_charge": 1.99, "centre's_neighbours": [{"atoms": "Si6–O5", "group": "O(Hf), which leaves", "length_ang": 1.641, "bond_order": 0.72, "charge": -0.91, "hydrogen_bonds_accepted": 0}, {"atoms": "Si6–F7", "group": "F", "length_ang": 1.775, "bond_order": 0.44, "charge": -0.62, "hydrogen_bonds_accepted": 1, "angle_from_the_leaving_atom": 91}, {"atoms": "Si6–F8", "group": "F", "length_ang": 1.69, "bond_order": 0.51, "charge": -0.65, "hydrogen_bonds_accepted": 0, "angle_from_the_leaving_atom": 94}, {"atoms": "Si6–F9", "group": "F", "length_ang": 1.638, "bond_order": 0.59, "charge": -0.6, "hydrogen_bonds_accepted": 0, "angle_from_the_leaving_atom": 118}, {"atoms": "Si6–O11", "group": "OH", "length_ang": 1.679, "bond_order": 0.68, "charge": -0.89, "hydrogen_bonds_accepted": 1, "angle_from_the_leaving_atom": 121}]}, {"point": "saddle 2", "what": "Between the two ends of its descents, H17 moves from O10 to O5 and H20 moves from O12 to O10.", "unstable_mode_per_cm": "594i", "that_mode_mostly_changes": ["O5–H17", "O10–H17"], "free_energy_at_25_C_kJ_per_mol": {"ωB97M-V": -10.8, "PBE0-D3(BJ)": 9.3, "r²SCAN-D4": -8.9, "LC-ωPBE-D3(BJ)": -7.2, "ωB97M-V in C-PCM": -12.4}, "energy_without_thermal_terms_by_ωB97M-V_kJ_per_mol": -91.5, "centre": "Si6", "centre's_charge": 1.99, "centre's_neighbours": [{"atoms": "Si6–O5", "group": "O(Hf), which leaves", "length_ang": 1.675, "bond_order": 0.66, "charge": -0.9, "hydrogen_bonds_accepted": 1}, {"atoms": "Si6–F7", "group": "F", "length_ang": 1.692, "bond_order": 0.51, "charge": -0.65, "hydrogen_bonds_accepted": 0, "angle_from_the_leaving_atom": 92}, {"atoms": "Si6–F8", "group": "F", "length_ang": 1.64, "bond_order": 0.59, "charge": -0.6, "hydrogen_bonds_accepted": 0, "angle_from_the_leaving_atom": 116}, {"atoms": "Si6–F9", "group": "F", "length_ang": 1.753, "bond_order": 0.45, "charge": -0.61, "hydrogen_bonds_accepted": 1, "angle_from_the_leaving_atom": 91}, {"atoms": "Si6–O11", "group": "OH", "length_ang": 1.662, "bond_order": 0.73, "charge": -0.92, "hydrogen_bonds_accepted": 0, "angle_from_the_leaving_atom": 123}], "other_changing_bonds": [{"atoms": "O5–H17", "length_ang": 1.302, "bond_order": 0.33}, {"atoms": "O10–H17", "length_ang": 1.149, "bond_order": 0.48}, {"atoms": "O12–H20", "length_ang": 1.71, "bond_order": 0.11}]}, {"point": "intermediate 2", "what": "an adduct", "molecules": "HfSiH₁₀O₇F₃⁺ + H₂O", "free_energy_at_25_C_kJ_per_mol": {"ωB97M-V": -35.9, "PBE0-D3(BJ)": -15.6, "r²SCAN-D4": -28.8, "LC-ωPBE-D3(BJ)": -31.1, "ωB97M-V in C-PCM": -45.3}, "energy_without_thermal_terms_by_ωB97M-V_kJ_per_mol": -125.7, "centre": "Si6", "centre's_charge": 2.03, "centre's_neighbours": [{"atoms": "Si6–O5", "group": "OH(Hf), which leaves", "length_ang": 1.797, "bond_order": 0.5, "charge": -0.83, "hydrogen_bonds_accepted": 0}, {"atoms": "Si6–F7", "group": "F", "length_ang": 1.644, "bond_order": 0.58, "charge": -0.58, "hydrogen_bonds_accepted": 1, "angle_from_the_leaving_atom": 89}, {"atoms": "Si6–F8", "group": "F", "length_ang": 1.63, "bond_order": 0.61, "charge": -0.59, "hydrogen_bonds_accepted": 0, "angle_from_the_leaving_atom": 88}, {"atoms": "Si6–F9", "group": "F", "length_ang": 1.672, "bond_order": 0.55, "charge": -0.63, "hydrogen_bonds_accepted": 0, "angle_from_the_leaving_atom": 179}, {"atoms": "Si6–O10", "group": "OH", "length_ang": 1.671, "bond_order": 0.67, "charge": -0.86, "hydrogen_bonds_accepted": 2, "angle_from_the_leaving_atom": 89}]}, {"point": "saddle 3", "what": "Between the two ends of its descents, Si6–O5 breaks.", "unstable_mode_per_cm": "82i", "that_mode_mostly_changes": ["O5–Si6"], "free_energy_at_25_C_kJ_per_mol": {"ωB97M-V": -20.0, "PBE0-D3(BJ)": 1.9, "r²SCAN-D4": -12.3, "LC-ωPBE-D3(BJ)": -9.5, "ωB97M-V in C-PCM": -37.4}, "energy_without_thermal_terms_by_ωB97M-V_kJ_per_mol": -94.1, "centre": "Si6", "centre's_charge": 2.08, "centre's_neighbours": [{"atoms": "Si6–O5", "group": "OH(Hf), which leaves", "length_ang": 2.543, "bond_order": 0.14, "charge": -0.82, "hydrogen_bonds_accepted": 0}, {"atoms": "Si6–F7", "group": "F", "length_ang": 1.596, "bond_order": 0.64, "charge": -0.57, "hydrogen_bonds_accepted": 0, "angle_from_the_leaving_atom": 75}, {"atoms": "Si6–F8", "group": "F", "length_ang": 1.612, "bond_order": 0.61, "charge": -0.59, "hydrogen_bonds_accepted": 0, "angle_from_the_leaving_atom": 173}, {"atoms": "Si6–F9", "group": "F", "length_ang": 1.603, "bond_order": 0.62, "charge": -0.57, "hydrogen_bonds_accepted": 1, "angle_from_the_leaving_atom": 77}, {"atoms": "Si6–O10", "group": "OH", "length_ang": 1.59, "bond_order": 0.86, "charge": -0.94, "hydrogen_bonds_accepted": 0, "angle_from_the_leaving_atom": 83}]}, {"point": "the products' complex", "molecules": "HfH₁₀O₆²⁺ + SiH₂O₂F₃⁻", "free_energy_at_25_C_kJ_per_mol": {"ωB97M-V": -41.1, "PBE0-D3(BJ)": -20.3, "r²SCAN-D4": -33.3, "LC-ωPBE-D3(BJ)": -36.8, "ωB97M-V in C-PCM": -39.8}, "energy_without_thermal_terms_by_ωB97M-V_kJ_per_mol": -131.4, "centre": "Si6", "centre's_charge": 2.01, "centre's_neighbours": [{"atoms": "Si6–O5", "group": "OH₂(Hf), which leaves", "length_ang": 3.636, "bond_order": 0, "charge": -0.7, "hydrogen_bonds_accepted": 0}, {"atoms": "Si6–F7", "group": "F", "length_ang": 1.694, "bond_order": 0.52, "charge": -0.65, "hydrogen_bonds_accepted": 0}, {"atoms": "Si6–F8", "group": "F", "length_ang": 1.715, "bond_order": 0.47, "charge": -0.61, "hydrogen_bonds_accepted": 1}, {"atoms": "Si6–F9", "group": "F", "length_ang": 1.633, "bond_order": 0.6, "charge": -0.6, "hydrogen_bonds_accepted": 0}, {"atoms": "Si6–O10", "group": "OH", "length_ang": 1.679, "bond_order": 0.67, "charge": -0.86, "hydrogen_bonds_accepted": 1}, {"atoms": "Si6–O11", "group": "OH", "length_ang": 1.677, "bond_order": 0.67, "charge": -0.88, "hydrogen_bonds_accepted": 1}]}], "barrier": {"at_25_C_kJ_per_mol": {"ωB97M-V": 45.5, "PBE0-D3(BJ)": 47.4, "r²SCAN-D4": 38.6, "LC-ωPBE-D3(BJ)": 41.0, "ωB97M-V in C-PCM": 59.7}, "range_over_the_methods_kJ_per_mol": 21.1, "that_range_as_percent_of_ωB97M-V's_barrier": 46, "by_ωB97M-V_it_runs": "from the reactants' complex to saddle 2", "its_parts_by_ωB97M-V_kJ_per_mol": {"energy_in_a_vacuum": 174.3, "the_continuum": -123.6, "zero_point_energy": -9.9, "thermal_enthalpy": -4.2, "minus_T_times_entropy": 9.0}, "the_same_rise_by_the_structures'_B3LYP-D4_kJ_per_mol": 50.9}, "rates": [{"celsius": 25, "barrier_by_ωB97M-V_kJ_per_mol": 45.5, "log10_of_the_rate_per_second_with_1_mol_per_L_of_etchant": {"ωB97M-V": 4.8, "PBE0-D3(BJ)": 4.5, "r²SCAN-D4": 6.0, "LC-ωPBE-D3(BJ)": 5.6, "ωB97M-V in C-PCM": 2.3}}, {"celsius": 80, "barrier_by_ωB97M-V_kJ_per_mol": 47.0, "log10_of_the_rate_per_second_with_1_mol_per_L_of_etchant": {"ωB97M-V": 5.9, "PBE0-D3(BJ)": 5.6, "r²SCAN-D4": 6.9, "LC-ωPBE-D3(BJ)": 6.6, "ωB97M-V in C-PCM": 3.8}}, {"celsius": 160, "barrier_by_ωB97M-V_kJ_per_mol": 49.2, "log10_of_the_rate_per_second_with_1_mol_per_L_of_etchant": {"ωB97M-V": 7.0, "PBE0-D3(BJ)": 6.8, "r²SCAN-D4": 7.9, "LC-ωPBE-D3(BJ)": 7.6, "ωB97M-V in C-PCM": 5.3}}], "net_reaction": {"about": "That bond's reaction with the neutral reagent, between separate molecules in the continuum with no explicit water, each at 1 mol/L but for water, which is pure. Against eight measured equilibria, ωB97M-V's net reactions are 28 kJ/mol (109%) too favourable for the four in which HF replaces a borate's OH, and 6 (47%) off on average for the rest.", "smiles": "O + [OH][Hf]([OH])([OH])[O][Si](F)(F)F >> O[Si](F)(F)F + [OH][Hf]([OH])([OH])[OH]", "free_energy_at_25_C_kJ_per_mol": {"ωB97M-V": 28.6, "PBE0-D3(BJ)": 28.3, "r²SCAN-D4": 26.3, "LC-ωPBE-D3(BJ)": 30.6, "CCSD(T)": 29.7, "ωB97M-V in C-PCM": 24.9}, "energy_without_thermal_terms_by_ωB97M-V_kJ_per_mol": 50.1}, "other_saddles_or_held_points": {"about": "These are the structures' own B3LYP-D4 energies, with no thermal terms, above the reactants' complex. None is on the paths above.", "list": [{"between": ["the reactants' complex", "an adduct"], "is_a_saddle": true, "energy_kJ_per_mol": 31.7, "changing_bonds_ang": ["Si–O 2.28"]}, {"between": ["intermediate 2", "an adduct"], "is_a_saddle": true, "energy_kJ_per_mol": 54.0, "changing_bonds_ang": ["Si–O 2.90"]}, {"between": ["an adduct", "an adduct"], "is_a_saddle": true, "energy_kJ_per_mol": 55.6, "changing_bonds_ang": ["O–H 1.27", "O–H 1.15"]}, {"between": ["intermediate 2", "an adduct"], "is_a_saddle": true, "energy_kJ_per_mol": 58.3, "changing_bonds_ang": ["O–H 1.21", "O–H 1.20"]}, {"between": ["the products' complex", "an adduct"], "is_a_saddle": true, "energy_kJ_per_mol": 62.5, "changing_bonds_ang": ["O–Si 2.50"]}, {"between": ["the products' complex", "an adduct"], "is_a_saddle": true, "energy_kJ_per_mol": 62.6, "changing_bonds_ang": ["O–Si 2.55", "O–H 1.54", "O–H 1.03"]}, {"between": ["intermediate 2", "an adduct"], "is_a_saddle": true, "energy_kJ_per_mol": 76.8, "changing_bonds_ang": ["O–H 1.51", "O–H 1.28", "O–H 1.03", "O–H 1.16", "O–H 1.61"]}, {"between": ["an adduct", "an adduct"], "is_a_saddle": true, "energy_kJ_per_mol": 76.8, "changing_bonds_ang": ["O–H 1.28", "O–H 1.16", "O–H 1.61"]}]}, "starts_in_the_search": 10348, "series": ["SiF₃ bound to a metal through O, in which what changes is the group that leaves", "SiF₃–OHf(OH)₃ with each etchant"], "structures_ang": {"the separate cluster": ["O 0.422 1.470 -1.947", "Hf 0.910 0.446 -0.334", "O 1.744 1.639 0.995", "O 2.151 -1.010 -0.812", "O -0.768 -0.358 0.479", "Si -2.120 -1.032 0.880", "F -2.247 -2.543 0.387", "F -3.399 -0.286 0.289", "F -2.351 -1.082 2.456", "H 0.527 2.418 -2.110", "H 2.620 1.568 1.400", "H 2.510 -1.230 -1.683"], "the reactants' complex": ["O -1.559 -0.636 0.408", "Hf 0.715 -0.734 0.736", "O 0.268 -2.102 2.108", "O 2.654 -0.824 0.818", "O 0.478 0.985 1.839", "Si -0.300 2.141 2.542", "F -0.985 3.165 1.522", "F 0.622 3.048 3.475", "F -1.490 1.644 3.481", "O 1.032 -1.051 -3.199", "O -1.876 1.709 -0.913", "O 0.606 0.609 -1.073", "O 0.581 -2.312 -0.869", "H -1.889 0.189 -0.029", "H -0.604 -2.442 2.351", "H 3.613 -0.877 0.836", "H 0.391 -1.124 -3.925", "H -0.229 1.135 -1.156", "H 1.907 -1.089 -3.618", "H -2.459 1.853 -1.675", "H -1.937 2.513 -0.372", "H -2.128 -0.803 1.175", "H 0.765 0.178 -1.949", "H 1.047 -3.149 -0.713", "H 0.777 -2.027 -1.800"], "saddle 1": ["O 0.906 -1.644 0.112", "Hf 0.663 0.396 0.950", "O 0.879 1.965 2.079", "O 0.974 1.145 -0.988", "O -1.257 0.514 0.444", "Si -2.441 0.806 -0.626", "F -3.664 0.895 0.520", "F -3.226 -0.394 -1.405", "F -2.782 2.315 -1.150", "O -1.160 0.709 -2.000", "O -0.300 -1.959 -2.170", "O 2.907 0.127 1.065", "O 0.389 -0.852 2.793", "H 0.428 -1.848 -0.760", "H 1.213 2.533 2.781", "H 1.776 0.975 -1.504", "H -0.075 0.974 -1.628", "H 3.380 -0.453 0.445", "H -1.368 1.158 -2.834", "H -1.046 -2.580 -2.152", "H -0.706 -1.068 -2.260", "H 0.936 -2.453 0.645", "H 3.486 0.887 1.244", "H 0.129 -0.423 3.626", "H -0.042 -1.723 2.772"], "intermediate 1": ["O 0.234 -1.135 -1.556", "Hf -1.070 0.348 -0.489", "O -2.385 1.688 -0.019", "O -0.974 1.290 -2.507", "O 0.644 1.042 0.151", "Si 2.243 0.941 0.511", "F 2.531 -0.102 -0.895", "F 2.116 1.941 1.867", "F 3.269 2.012 -0.185", "O 0.690 -1.155 3.009", "O 2.819 -0.290 1.496", "O -2.597 -1.082 -1.310", "O -1.173 -0.907 1.266", "H 1.188 -0.875 -1.478", "H -2.995 2.430 0.027", "H -1.276 2.205 -2.639", "H -0.216 1.145 -3.098", "H -3.537 -0.969 -1.089", "H 0.571 -0.562 3.767", "H -1.895 -1.528 1.449", "H 3.099 -1.081 1.012", "H 0.074 -1.469 -2.452", "H -2.434 -2.037 -1.389", "H -0.447 -1.000 1.985", "H 1.521 -0.851 2.566"], "saddle 2": ["O 1.043 -2.715 -1.296", "Hf 0.574 -0.708 -0.425", "O 0.984 0.076 -2.134", "O 0.113 -2.011 1.376", "O -0.358 0.923 0.505", "Si -1.529 2.098 0.277", "F -0.793 3.120 1.407", "F -2.851 1.995 1.243", "F -2.384 1.081 -0.865", "O 1.240 1.258 2.312", "O -1.396 3.283 -0.880", "O 2.293 -0.444 0.614", "O -1.549 -1.343 -0.859", "H 0.760 -3.539 -0.865", "H 1.204 0.334 -3.033", "H -0.654 -2.605 1.414", "H 0.418 1.213 1.509", "H 1.622 2.153 2.338", "H 0.818 -2.411 1.911", "H 1.911 0.655 1.867", "H -1.769 3.043 -1.740", "H 1.006 -2.862 -2.257", "H 3.109 -0.167 0.170", "H -2.101 -0.526 -0.955", "H -1.711 -1.905 -1.634"], "intermediate 2": ["O -1.774 -0.407 1.497", "Hf -0.792 1.294 0.542", "O 0.535 2.554 -0.728", "O -2.367 2.349 -0.009", "O 1.057 0.046 0.458", "Si 2.167 -0.778 -0.690", "F 2.443 0.669 -1.419", "F 3.095 -1.201 0.582", "F 3.232 -1.523 -1.741", "O 0.871 -1.693 -1.216", "O -1.009 -2.721 0.626", "O -1.159 0.046 -1.300", "O -0.376 2.118 2.240", "H -1.858 -0.407 2.464", "H 0.149 3.105 -1.429", "H -2.865 2.360 -0.838", "H 1.063 -2.305 -1.946", "H -0.573 -0.739 -1.436", "H 1.327 2.113 -1.100", "H -0.598 -3.283 1.302", "H -0.285 -2.484 0.007", "H -1.496 -1.343 1.205", "H -2.061 -0.198 -1.561", "H -0.148 2.398 3.131", "H 1.421 0.032 1.359"], "saddle 3": ["O 2.192 0.411 1.195", "Hf 0.187 1.040 0.322", "O 0.659 -0.759 -0.991", "O -0.737 -0.075 1.751", "O -1.551 1.039 -0.699", "Si -3.249 -0.850 -0.820", "F -4.035 0.430 -1.358", "F -4.366 -1.983 -1.078", "F -2.116 -1.318 -1.852", "O -2.928 -0.988 0.731", "O 2.554 -2.130 0.356", "O 1.436 1.915 -1.377", "O 0.255 2.804 1.135", "H 2.362 0.608 2.130", "H -0.098 -1.222 -1.389", "H -0.305 -0.637 2.409", "H -2.086 -0.619 1.166", "H 2.016 2.678 -1.220", "H 1.287 -1.434 -0.630", "H 3.381 -2.414 -0.067", "H 2.298 -2.859 0.944", "H 2.471 -0.528 1.034", "H 1.896 1.333 -2.004", "H 0.480 3.722 1.316", "H -2.002 1.838 -1.007"], "the products' complex": ["O 0.885 1.494 0.720", "Hf -0.200 -0.068 1.768", "O 0.991 -0.077 3.280", "O -1.088 -2.016 2.376", "O -1.493 -0.276 -0.049", "Si 0.609 0.536 -2.902", "F -0.360 1.492 -3.910", "F 1.618 -0.428 -1.905", "F 1.631 0.255 -4.144", "O 0.894 1.819 -1.858", "O -0.647 -0.528 -2.583", "O 1.081 -1.420 0.469", "O -1.720 1.021 2.424", "H 1.743 1.791 1.065", "H 1.595 -0.110 4.028", "H -0.523 -2.709 2.759", "H -1.723 -2.458 1.786", "H 1.309 -1.089 -0.436", "H 0.455 2.647 -2.104", "H -1.829 1.396 3.309", "H -1.456 -0.344 -3.086", "H 0.891 1.624 -0.284", "H 0.818 -2.350 0.370", "H -2.307 0.249 -0.116", "H -1.175 -0.453 -0.977"]}, "run_times": ["search by a learned potential (OrbMol-v2) plus a model of solvation (25 atoms): 887 s on 32 vCPUs (AMD EPYC).", "convergence of saddles, with the descents to their ends, by B3LYP-D4 in C-PCM water, in PySCF, 11 runs (25 atoms): 421 to 1,273 s each on 8 vCPUs (AMD EPYC, Intel Xeon).", "relaxation of the lowest candidates by B3LYP-D4 in C-PCM water, in PySCF, 5 runs (12 to 25 atoms): 427 to 800 s each on 8 vCPUs (AMD EPYC, Intel Xeon).", "search by a learned potential (OrbMol-v2) plus a model of solvation, 5 runs (12 to 25 atoms): 116 to 2,017 s each on 16 vCPUs (AMD EPYC, Intel Xeon).", "vibrations by B3LYP-D4 in C-PCM water, in PySCF, 8 runs (12 to 25 atoms): 184 to 1,847 s each on 16 vCPUs (AMD EPYC, Intel Xeon).", "def2-TZVPD single points in PySCF, in four functionals in SMD water, and in ωB97M-V also in C-PCM and a vacuum, 10 runs (25 atoms): 503 to 822 s each on 8 vCPUs (AMD EPYC, Intel Xeon).", "relaxation of the lowest candidates by B3LYP-D4 in C-PCM water, in PySCF, 4 runs (3 to 13 atoms): 16 to 189 s each on 4 vCPUs (AMD EPYC).", "vibrations by B3LYP-D4 in C-PCM water, in PySCF, 4 runs (3 to 13 atoms): 7 to 174 s each on 4 vCPUs (AMD EPYC, Intel Xeon).", "search by a learned potential (OrbMol-v2) plus a model of solvation, 3 runs (3 to 9 atoms): 10 to 290 s each on 4 vCPUs (AMD EPYC).", "def2-TZVPD single points in PySCF, in four functionals in SMD water, and in ωB97M-V also in C-PCM and a vacuum, 5 runs (3 to 13 atoms): 18 to 290 s each on 4 vCPUs (AMD EPYC)."]}